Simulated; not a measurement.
{"formula": "Y2Pd3Al5", "space_group": "Ibam", "property": "Bader charges", "method": {"name": "r²SCAN, with Bader's analysis of the density", "program": "our DFT code", "known_error": "In our tests on over 100 crystals, our DFT code's and VASP's mean charges of an element differed by 0.01 e in the median, and by about 0.3 e at most, in perchlorates, where our DFT code's match a calculation with all the electrons."}, "notes": ["Sites are numbered by element in the order of the structure's list, and are given only where an element's atoms differ by 0.05 e or more.", "A Bader charge is not an oxidation state: in a salt it's usually smaller, and in an alloy it also counts how the atoms share the space.", "Our own script averages the atoms' charges, and gives any maximum of the density on a bond between two like atoms of a non-metal or metalloid to those atoms.", "Electrons between the atoms, as in an electride, count as an atom's unless the density has a maximum there."], "structure": {"cell": {"a": 10.222, "b": 12.674, "c": 5.684}, "sites": [["Y", "8j", 0.2225, 0.3547, 0], ["Pd", "4a", 0, 0, 0.25], ["Pd", "8j", 0.0953, 0.6431, 0], ["Al", "4b", 0.5, 0, 0.25], ["Al", "8g", 0, 0.2091, 0.25], ["Al", "8j", 0.17, 0.0923, 0]], "relaxed_in": "r²SCAN", "starting_structure": "a calculated one from the Alexandria database"}, "values": {"mean_charges_e": {"Y": 1.67, "Pd": -2.68, "Al": 0.94}, "charges_of_unlike_sites_e": {"Pd1": -2.25, "Pd2": -2.89, "Al1": 1.48, "Al2": 0.77, "Al3": 0.84}, "mean_basin_volumes_Å3": {"Y": 16.2, "Pd": 29.6, "Al": 12.6}}, "ground_state": {"method": "r²SCAN", "program": "our DFT code", "energy_above_hull_meV_per_atom": 42, "magnetic_order": "none"}, "run_times": {"this_property": ["Our DFT code, r²SCAN single point with Bader charges (20 atoms, 288 k-points): 25 s on 16 vCPUs (AMD EPYC)."]}}